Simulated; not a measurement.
{"formula": "ScZn8", "space_group": "I4/mmm", "property": "Bader charges", "method": {"name": "r²SCAN, with Bader's analysis of the density", "program": "our DFT code", "known_error": "In our tests on over 100 crystals, our DFT code's and VASP's mean charges of an element differed by 0.01 e in the median, and by about 0.3 e at most, in perchlorates, where our DFT code's match a calculation with all the electrons."}, "notes": ["Sites are numbered by element in the order of the structure's list, and are given only where an element's atoms differ by 0.05 e or more.", "A Bader charge is not an oxidation state: in a salt it's usually smaller, and in an alloy it also counts how the atoms share the space.", "Our own script averages the atoms' charges, and gives any maximum of the density on a bond between two like atoms of a non-metal or metalloid to those atoms.", "Electrons between the atoms, as in an electride, count as an atom's unless the density has a maximum there."], "structure": {"cell": {"a": 8.23, "c": 4.004}, "sites": [["Sc", "2a", 0, 0, 0], ["Zn", "8h", 0.3249, 0.3249, 0], ["Zn", "8i", 0.3416, 0, 0]], "relaxed_in": "r²SCAN", "starting_structure": "a calculated one from the Alexandria database"}, "values": {"mean_charges_e": {"Sc": 1.42, "Zn": -0.18}, "charges_of_unlike_sites_e": {"Zn1": -0.21, "Zn2": -0.14}, "mean_basin_volumes_Å3": {"Sc": 11.4, "Zn": 15.5}}, "ground_state": {"method": "r²SCAN", "program": "our DFT code", "energy_above_hull_meV_per_atom": 89, "magnetic_order": "none"}, "run_times": {"this_property": ["Our DFT code, r²SCAN single point with Bader charges (9 atoms, 648 k-points): 26 s on 4 vCPUs (AMD EPYC)."]}}